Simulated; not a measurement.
{"formula": "In2AsP", "space_group": "I-42d", "property": "self-trapping of a carrier as a small polaron", "of": {"carrier": "hole"}, "method": {"name": "r²SCAN+rVV10 supercell at one k-point, searched from several distortions in PBEsol, with the carrier's self-interaction avoided by taking its energy from an orbital of the distorted, neutral cell and its forces from a run with a twentieth of it", "program": "VASP 6.6.1, with our DFT code for the permittivities", "known_error": "In 34 cases in oxides and halides, of which only three were free holes, it agreed with measurement on whether a carrier traps itself."}, "notes": ["A starting distortion around a single atom was calculated for In, As and P."], "caution": "The crystal's structure or ground state is in some doubt; see the notes after the results.", "values": {"trapping_energy_eV": 0.0}, "structure": {"cell": {"a": 5.984, "c": 11.958}, "sites": [["In", "8d", 0.2606, 0.25, 0.125], ["As", "4a", 0, 0, 0], ["P", "4b", 0, 0, 0.5]], "relaxed_in": "r²SCAN+rVV10", "starting_structure": "a calculated one from the Alexandria database"}, "ground_state": {"method": "r²SCAN+rVV10", "program": "our DFT code", "energy_above_hull_meV_per_atom": 2, "magnetic_order": "none"}, "notes_on_the_results": {"notes": ["The supercell has 48 atoms, and its images lie 11.2 Å apart. In that cell, at one mean-value k-point, away from Γ, VASP relaxed four starting distortions with PBEsol, in which none bound the hole, and then the likeliest of them with r²SCAN+rVV10. In r²SCAN+rVV10, at that k-point, the undistorted cell's highest filled orbital is 40% on As, 33% on P and 26% on In, counting only what lies within spheres about the atoms.", "No self-trapped hole was found. From the likeliest starting structure it spread too far to count as localised in both functionals, even when the forces that it exerts on the atoms were artificially increased. So the trapping energy is given as 0. A large polaron, wider than the cell, isn't ruled out.", "The remaining notes are on the crystal's structure and ground state.", "At its size, the gap in r²SCAN+rVV10 is typically 20 to 40% too narrow, by our tests, and can be under half the real one."]}, "run_times": {"this_property": ["Our DFT code, r²SCAN single point, 2 runs (8 atoms): 8 s (75 k-points) and 11 s (200 k-points) on 4 vCPUs (AMD EPYC).", "Our DFT code, r²SCAN single point with band energies, 2 runs (8 atoms, 147 k-points): 8 s (bands at 3 k-points) and 22 s (bands at 70 k-points) on 4 vCPUs (AMD EPYC).", "Our DFT code, r²SCAN DFPT Γ-point phonons, permittivity and Born charges with their ground state (8 atoms, 200 k-points, further k-points of its own for the field's response): 44 s on 16 vCPUs (AMD EPYC)."]}}